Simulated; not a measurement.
{"fragment": "Co(acac)2", "formula": "CoC10H14O4", "covered_by": "I*, 6 in the cell, or 3.8 a nm²", "abbreviations": {"acac": "acetylacetonate, C5H7O2"}, "face": "CoSi(100)", "about": "Part of a network of reactions for the thermal atomic layer deposition of CoSi on itself. The slab was cut from the crystal at rev-vdW-DF2's lattice (a = 4.419 Å), and is 7.5 Å thick, with its lowest 50% of atoms held and Co and Si outermost. In rev-vdW-DF2 it had the lowest surface energy, by only 1 to 3%, of 29 endings of 6 low-index faces that aren't polar, each in its smallest cell, at chemical potentials midway between those of the film's equilibria with its two neighbouring solids. In rev-vdW-DF2's tests of this slab with Cl, CO and an adatom, a finer k-mesh than the energies' moved an energy of adsorption by up to 0.008 eV (0.5%), a wider cell (where the site was the same) by 0.005 eV (0.3%), and more held layers by 0.01 eV (0.7%), where the percentages are of those energies' mean size. The clean slab has no moment in rev-vdW-DF2, but r²SCAN+rVV10 has a magnetic state that is 20 meV an atom lower, which isn't used.", "method": "Plane-wave PAW DFT in our DFT code. rev-vdW-DF2 made the structures and vibrations, from starts that learned potentials proposed, and r²SCAN+rVV10, optB88-vdW and RPBE are single points on those structures. optB88-vdW is close kin to rev-vdW-DF2, so their agreement shows little. RPBE has no dispersion, so it binds large fragments too weakly, to the slab and to each other. A star marks what is adsorbed. Energies are electronic, with no zero-point energy unless they say so. PET-MAD ran with D3 dispersion. The slab is Co64Si64, with its lowest 64 atoms held, in a cell of 1.56 nm² by 27.5 Å, with a dipole correction. Its k-mesh is 2×2 shifted for structures and 2×2 shifted for energies, which are extrapolated from a Gaussian smearing of 0.2 eV. Each energy had a search for lower electronic states. rev-vdW-DF2's also tested for a magnet, and the other methods have spin only where it found one. In a bond or a structure the slab's atoms are marked (s) and the layer's (l), and z is from the slab's highest atom under the layer alone. Atoms count as bonded within 1.22 times the sum of their covalent radii plus 0.1 Å, and hollows of different stacking aren't told apart. Wavenumbers are with the slab held still, so by the reduced mass the stretch of a bond to one of its atoms is too low, by up to about half where that atom is much the lighter. The layer is held still too, so the stretch of a heavy atom's bond to one of its light atoms can be several times too low. The layer's copies are spectators, and whatever the equation names is added to them. Every structure has that same count, which stay whole on the slab but are arranged anew, and its energy is taken against the layer alone, as its own search arranged it, which needn't be the lowest way. What is added can squeeze the spectators into the rest of a small cell, which can cost more than on a wide face at this coverage. Only a metal atom that is added, bare or in a complex, may bond to spectators, and not if one of its ligands is their like. Any other bond to one counts as another species, and so as another step. Whether such a layer would form, or last at a process's temperature, isn't tested here.", "the_layer_alone_in_rev-vdW-DF2": {"copies_by_their_bonds": {"I to 1 Co and 1 Si": 6}}, "known_errors": ["Against 9 binding energies of H, O and small molecules on Ru, Rh and Ir, derived from measurements, the mean absolute error was 0.33 eV (29% of the mean size) in rev-vdW-DF2, 0.49 (43%) in r²SCAN+rVV10, 0.33 (29%) in optB88-vdW and 0.29 (25%) in RPBE. In rev-vdW-DF2, all of them were too strong. RPBE's error is mostly that of NH₃ and two alkanes, which it binds too weakly or not at all. In rev-vdW-DF2, 7 differences between them of over 0.2 eV (0.61 on average) were 25% off, and 100% had the right sign. So rev-vdW-DF2 missed our pass mark (0.2 eV and 25%, with differences under 50% off and 85% right in sign). Trends between faces are barely tested. No measured case had a halogen, a precursor or a large ligand, or was on Mo or a compound.", "In all 26 whole reactions that were checked against tabulated enthalpies (of metal halides, carbonyls and RuO₄), all four methods put the way from the gaseous precursor to the film too far uphill, by a mean 1.6 to 1.9 eV a molecule (47% to 57% of the mean size). Their spread doesn't show this error, and how it's shared among the steps is unknown.", "That check is of clean faces. Among spectators only two values were checked, water's binding among O on Ru and CO's barrier to burning among O on Rh (with 0.44 of a layer, against the measured 0.5), and the mean absolute error was 0.18 eV (20% of the mean size) in rev-vdW-DF2, 0.33 (37%) in r²SCAN+rVV10, 0.18 (21%) in optB88-vdW and 0.27 (30%) in RPBE. These are too few for a pass.", "A lower arrangement may exist. A fragment that is no step's reactant has seldom had such a start.", "Of 161 random states and tops on covered faces, a search twice as long from another seed found one lower by over 0.1 eV for 29 (18%), by 1.12 eV at most, and only a higher one for 25. It found one for 1 of the 2 that had none.", "In 14 random cases with no spin in the narrower cells, VASP's r²SCAN+rVV10 gave the saddles' heights over their two ends within 0.008 eV of this program's on average (1.0% of their mean size), and 0.04 eV at worst."], "search": "The learned potential PET-MAD relaxed 56 starts, and then 64 changes to the lowest. The starts brought the free molecule down onto the layer or into a hole in it, or took its poses from the clean face, so a lower form may lie behind a barrier. Another learned potential relaxed the lowest again. DFT relaxed 6 of the proposed structures.", "reaction": "Co(acac)2(g) → Co(acac)2*", "its_energy_eV": {"covered": {"rev-vdW-DF2": -2.02, "r²SCAN+rVV10": -2.02, "optB88-vdW": -2.3, "RPBE": 0.82, "range": "3.12 eV, 174% of their mean size (0.28 eV without RPBE)", "signs": "differ, but only by RPBE's"}, "clean": {"rev-vdW-DF2": -2.9, "r²SCAN+rVV10": -2.81, "optB88-vdW": -3.03, "RPBE": -0.23}}, "rise_from_the_clean_face_eV": {"rev-vdW-DF2": 0.88, "r²SCAN+rVV10": 0.79, "optB88-vdW": 0.73, "RPBE": 1.04, "range": "0.31 eV, 36% of their mean size (0.15 eV without RPBE)", "signs": "agree"}, "entrance": "PET-MAD pressed the molecule through the layer onto the slab and lifted it off in several ways, and DFT relaxed only the highest point of the lowest one or two, with the height of its centre held and springs that keep its bonds from stretching far, which can raise it. A point whose layer then moved by over 0.8 Å is passed over, so the easiest way in may be lower. It lay 2.7 Å from the slab, and at -0.46 eV against the free molecule in rev-vdW-DF2. So no clear barrier over the gas was seen, but the potential may hide one further in. The layer moved by up to 0.3 Å in that relaxation, so a point further in may lie higher.", "in_rev-vdW-DF2": {"bonded": "Co to 1 Co and 1 Si; O to 1 Co (×2)", "bonded_on_the_clean_face": "Co to 1 Co and 1 Si; O to 1 Co; C to 1 Co", "bonds_to_the_slab_Å": {"Co1–Si(s)": [2.26], "Co1–Co(s)": [2.73], "O15–Co(s)": [1.97], "O21–Co(s)": [1.98]}, "own_bonds_Å": {"C2–C6": 1.5, "Co1–O7": 1.98, "C6–O7": 1.27, "C6–C8": 1.41, "C8–C10": 1.39, "C10–C11": 1.49, "Co1–O15": 1.94, "C10–O15": 1.31, "C16–C20": 1.49, "Co1–O21": 1.88, "C20–O21": 1.33, "C20–C22": 1.38, "C22–C24": 1.42, "C24–C25": 1.5, "Co1–O29": 1.92, "C24–O29": 1.27}, "bader_charge_e": -0.21, "bader_charges_e": {"Co1": 0.88, "C2": 0.01, "C6": 0.79, "O7": -1.1, "C8": -0.03, "C10": 0.65, "C11": 0.0, "O15": -1.1, "C16": 0.01, "C20": 0.62, "O21": -1.09, "C22": -0.03, "C24": 0.79, "C25": 0.01, "O29": -1.06}, "work_function_eV": {"the_layer_alone": 5.19, "with_it": 4.34}, "moment_of_the_cell_μB": 1.07, "wavenumbers_cm-1": "60 63 68 80 82 88 92 100 113 135 143 165 175 187 212 220 227 240 255 266 271 276 314 316 336 428 432 447 461 515 526 589 599 629 633 669 677 764 775 913 933 934 938 992 997 998 999 1002 1006 1010 1011 1158 1176 1243 1256 1333 1334 1337 1339 1343 1350 1391 1405 1405 1413 1417 1418 1422 1426 1480 1491 1547 1555 2905 2911 2944 2947 2966 2977 3003 3003 3037 3046 3058 3059 3103 3116", "to_the_nearest_spectators_Å": ["H19–I(l) 2.80", "H12–I(l) 3.04", "H13–I(l) 3.11"], "structure_Å": "Co1 0.00 0.00 1.76; C2 2.15 1.17 5.21; H3 2.58 0.58 6.03; H4 1.33 1.79 5.58; H5 2.92 1.85 4.82; C6 1.66 0.30 4.08; O7 1.11 0.91 3.11; C8 1.84 -1.10 4.12; H9 2.28 -1.53 5.02; C10 1.70 -1.93 3.02; C11 2.21 -3.33 3.07; H12 3.15 -3.40 2.50; H13 1.47 -4.02 2.63; H14 2.42 -3.64 4.10; O15 1.20 -1.52 1.88; C16 -1.63 3.44 3.14; H17 -2.27 3.75 3.98; H18 -1.98 3.94 2.22; H19 -0.60 3.79 3.31; C20 -1.58 1.97 2.97; O21 -1.00 1.58 1.83; C22 -2.00 1.09 3.94; H23 -2.53 1.51 4.80; C24 -1.81 -0.31 3.90; C25 -2.47 -1.18 4.95; H26 -2.06 -0.91 5.94; H27 -2.27 -2.23 4.74; H28 -3.55 -1.00 4.98; O29 -1.07 -0.91 3.06; Si(s) -0.78 -1.01 -0.11; Co(s) -1.69 1.24 0.01; Co(s) 1.44 -1.99 -0.02; I(l) 2.01 4.26 2.41; I(l) 4.96 -5.84 2.34; I(l) -1.37 -5.28 2.48"}, "notes": ["Each method takes the free molecule at its own lowest spin, with 1 unpaired electron in rev-vdW-DF2, but 3 in r²SCAN+rVV10. On the surface they all began from rev-vdW-DF2's spin, so one that favours another may bind it too weakly, by up to several tenths of an eV."], "doubts": ["Some of these results are doubtful; see the notes after them."], "notes_on_the_results": {"doubts": ["Co(acac)2* has a moment, but r²SCAN+rVV10 would make the whole slab a magnet. So that method ran without spin, and its energy includes rev-vdW-DF2's change with spin, of -0.05 eV.", "Co(acac)2* has a pose 0.77 eV lower in rev-vdW-DF2 that counts as broken, though its Co–O distance is only 2.42 Å, so its energy depends on where a bond is taken to end.", "In rev-vdW-DF2 1 of 6 starts of Co(acac)2* didn't stay as they were. The lowest of those became Co(acac)* + acac*, 0.77 eV below the given state, which may be short-lived."]}, "run_times": ["a search for a fragment's layers with the learned potential PET-MAD (144 atoms): 2,284 s on 16 vCPUs (AMD EPYC).", "anneals by molecular dynamics, and relaxations with a learned potential, and not DFT (134 atoms): 41 s on one shared H100.", "relaxations with a learned potential, and not DFT, 2 runs (134 to 163 atoms): 2 to 3 s each on one shared H100.", "rev-vdW-DF2 relaxation of a slab in our DFT code, 11 runs (134 to 163 atoms): 81 to 7,367 s each on 16 vCPUs (AMD EPYC, Intel Xeon).", "rev-vdW-DF2 single point on a slab in our DFT code, with a search for lower electronic states, 10 runs (134 to 163 atoms): 66 to 4,796 s each on 16 vCPUs (AMD EPYC, Intel Xeon).", "a search for a fragment's poses with the learned potential PET-MAD (157 atoms): 4,146 s on 16 vCPUs (AMD EPYC).", "a search for a fragment's poses among spectators with the learned potential PET-MAD (163 atoms): 2,196 s on 16 vCPUs (AMD EPYC).", "r²SCAN+rVV10 single point on a slab in our DFT code, with a search for lower electronic states, 4 runs (134 to 163 atoms): 298 to 1,015 s each on 16 vCPUs (Intel Xeon).", "optB88-vdW single point on a slab in our DFT code, with a search for lower electronic states, 4 runs (134 to 163 atoms): 69 to 4,623 s each on 16 vCPUs (AMD EPYC, Intel Xeon).", "RPBE single point on a slab in our DFT code, with a search for lower electronic states, 4 runs (134 to 163 atoms): 53 to 2,628 s each on 16 vCPUs (AMD EPYC, Intel Xeon).", "rev-vdW-DF2 force constants of an adsorbate by finite differences in our DFT code, 5 runs (163 atoms): 1,826 to 4,243 s each on 16 vCPUs (AMD EPYC, Intel Xeon).", "rev-vdW-DF2 relaxation with a molecule's height held in our DFT code, with the learned potential PET-MAD choosing the steps, 2 runs (163 atoms): 1,295 to 4,582 s each on 16 vCPUs (AMD EPYC, Intel Xeon)."]}